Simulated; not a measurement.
{"formula": "CaCoGe2O6", "space_group": "C2/c", "property": "magnetic ordering temperature, exchange couplings and magnons", "method": {"name": "r²SCAN+U (U = 2.3 eV on Co) fit to collinear orders' energies, with a classical Monte Carlo", "program": "The DFT code and UppASD 6.0.2", "known_error": "On oxides and fluorides with a U it was mostly too low, and came within a quarter of the measured ordering temperature for 7 of 9 in our first test but only 1 of 11 in a second, where it gave 0.1 to 2 times the measured one, and it was far too high for a ferromagnetic iodide."}, "notes": ["The couplings are from the energies of collinear orders, with the relaxed crystal held. 14 runs were made, in cells of up to 40 atoms. The k-meshes have 24 to 45 points.", "The magnons are from linear spin-wave theory without anisotropy.", "The Curie–Weiss temperature is much rougher than an ordering temperature, and can have the wrong sign where couplings compete.", "A coupling's neighbours are the number of such pairs that an atom of its first site has, on average.", "With the same couplings, quantum spins S would have mean-field and Curie–Weiss temperatures (S + 1)/S times as large as these classical ones.", "With a U the couplings and magnons may still be too strong. Classical spins order too low, which can hide that in the temperature.", "The remaining notes are on the crystal's structure and ground state.", "In our tests on oxides, the gap in r²SCAN with a U missed measured ones by 0.5 eV on average, and was about as often too wide as too narrow.", "r²SCAN+U can choose the wrong magnetic order, or give one to a crystal that really has none."], "values": {"neel_temperature_K": 16, "mean_field_temperature_K": 22, "curie_weiss_temperature_K": -2.2, "model_keeps_the_order": true, "magnon_bandwidth_meV": 5.7, "fastest_magnon_speed_km_per_s": 1.6, "slowest_magnon_speed_km_per_s": 0.91, "mean_spins_with_what_they_induce_μB": {"Co": 3.0}, "chief_couplings": [{"pair": "Co–Co", "distance_Å": 3.17, "neighbours": 2, "spins": "parallel", "J_meV": 1.33}, {"pair": "Co–Co", "distance_Å": 5.45, "neighbours": 2, "spins": "parallel", "J_meV": -0.02}, {"pair": "Co–Co", "distance_Å": 5.85, "neighbours": 2, "spins": "opposed", "J_meV": -1.04}, {"pair": "Co–Co", "distance_Å": 6.77, "neighbours": 4, "spins": "opposed", "J_meV": -0.26}, {"pair": "Co–Co", "distance_Å": 6.97, "neighbours": 2, "spins": "opposed", "J_meV": -0.04}]}, "structure": {"cell": {"a": 10.163, "b": 8.946, "c": 5.452, "beta": 105.04}, "sites": [["Ca", "4e", 0, 0.1964, 0.25], ["Co", "4e", 0, 0.5907, 0.25], ["Ge", "8f", 0.2154, 0.0984, 0.7717], ["O", "8f", 0.1089, 0.4072, 0.1362], ["O", "8f", 0.1367, 0.2631, 0.6553], ["O", "8f", 0.1413, 0.0293, 0.0144]], "relaxed_in": "r²SCAN+U (U = 2.3 eV on Co)", "starting_structure": "a calculated one from the Materials Project"}, "ground_state": {"method": "r²SCAN+U", "program": "dft", "energy_above_hull_meV_per_atom": 0, "magnetic_order": "antiferromagnetic"}, "notes_on_the_results": {"notes": ["They are fitted to E = −Σ J e·e over pairs of unit vectors, so a positive J favours parallel spins. There are 5 couplings, out to 7.0 Å, which take in those of longer bonds. The fit misses the energies by 0.01 meV per spin, where those energies span 4.8 meV per spin.", "All of one atom's couplings add up to: Co +5.81 meV. In such a sum each counts as positive where it favours this order. In the model, parallel spins lie 3.2 meV per spin above this order, with the structure held.", "In the model this order is stable against every small turn, so no spiral, canting or other order lies lower."]}, "run_times": {"this_property": ["r²SCAN+U single point, 12 runs (40 atoms, 24 k-points, spin-polarised): 16 to 29 s each on 16 vCPUs (AMD EPYC), summing to 4.0 min.", "r²SCAN+U single point, 2 runs (20 atoms, 45 k-points, spin-polarised): 19 to 34 s each on 4 vCPUs (AMD EPYC).", "UppASD, classical Heisenberg Monte Carlo temperature scan with the model's ground state and spin waves (4 spins and 24 couplings per cell, supercells of some thousands of spins): 20 s on 16 vCPUs (AMD EPYC).", "Together these used 73 vCPU-minutes."]}}